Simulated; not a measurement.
{"formula": "ZnBeS2", "space_group": "Pmc2_1", "property": "Bader charges", "method": {"name": "r²SCAN, with Bader's analysis of the density", "program": "our DFT code", "known_error": "In our tests on over 100 crystals, our DFT code's and VASP's mean charges of an element differed by 0.01 e in the median, and by about 0.3 e at most, in perchlorates, where our DFT code's match a calculation with all the electrons."}, "notes": ["A Bader charge is not an oxidation state: in a salt it's usually smaller, and in an alloy it also counts how the atoms share the space.", "Our own script averages the atoms' charges, and gives any maximum of the density on a bond between two like atoms of a non-metal or metalloid to those atoms.", "The remaining notes are on the crystal's structure and ground state.", "The gap in r²SCAN is typically 20 to 30% too narrow, by our tests."], "values": {"mean_charges_e": {"Zn": 0.96, "Be": 1.68, "S": -1.32}, "mean_basin_volumes_Å3": {"Zn": 12.7, "Be": 2.1, "S": 26.4}}, "structure": {"cell": {"a": 3.6, "b": 6.298, "c": 5.957}, "sites": [["Zn", "2a", 0, 0.1714, 0], ["Be", "2b", 0.5, 0.34, 0.4966], ["S", "2a", 0, 0.1832, 0.3898], ["S", "2b", 0.5, 0.3544, 0.8529]], "relaxed_in": "r²SCAN", "starting_structure": "a calculated one from the Alexandria database"}, "ground_state": {"method": "r²SCAN", "program": "our DFT code", "energy_above_hull_meV_per_atom": 26, "magnetic_order": "none"}, "run_times": {"this_property": ["Our DFT code, r²SCAN single point with Bader charges (8 atoms, 300 k-points): 18 s on 4 vCPUs (AMD EPYC)."]}}